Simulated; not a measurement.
{"formula": "V4O5F7", "space_group": "P1", "property": "electric field gradients and quadrupole couplings", "method": {"name": "r²SCAN+U (U = 1 eV on V)", "program": "dft", "known_error": "In our tests on 74 crystals, none a known magnet or with a U, 83 quadrupole couplings lay typically 10% from the measured ones, but small ones can be far off, and in four salts with nearly degenerate d orbitals Fe's Mössbauer splittings were mostly 1.6 to 3 times too large."}, "notes": ["The gradients are for atoms at rest. Vzz is the tensor's principal value of largest size. A coupling is the size of eQVzz/h, for the isotope's tabulated quadrupole moment Q (Stone, IAEA, INDC(NDS)-0833, 2021). A site's number counts its element's sites in the structure's order.", "The gradients are those of the magnetic state, whose order, uneven filling of the orbitals or slight distortion can give a site a gradient or an asymmetry that the structure's symmetry forbids. Where it makes a site's atoms differ, the largest is given. An NQR line leaves out the hyperfine field of that order, which would split it.", "The remaining notes are on the crystal's structure and ground state.", "In our tests on five chlorides and bromides, the gap in r²SCAN with a U was up to 1.5 eV too narrow. We have tested no fluoride, whose gap may be several eV too narrow.", "r²SCAN+U can choose the wrong magnetic order, or give one to a crystal that really has none.", "A U can give moments to a compound with one d electron that really has none, as it does the metal SrVO₃, and VO₂, whose ions really pair."], "caution": "Some of these results are doubtful; see the notes after them.", "structure": {"cell": {"a": 5.102, "b": 5.274, "c": 8.933, "alpha": 73.21, "beta": 89.77, "gamma": 61.08}, "sites": [["V", "1a", 0, 0, 0], ["V", "1a", 0.204, 0.5709, 0.7536], ["V", "1a", 0.5057, 0.0669, 0.4999], ["V", "1a", 0.7806, 0.517, 0.2591], ["O", "1a", 0.132, 0.2862, 0.3465], ["O", "1a", 0.1993, 0.8127, 0.8826], ["O", "1a", 0.621, 0.3055, 0.4121], ["O", "1a", 0.8428, 0.7996, 0.0864], ["O", "1a", 0.8479, 0.7929, 0.6689], ["F", "1a", 0.1609, 0.3019, 0.9322], ["F", "1a", 0.2918, 0.2708, 0.6457], ["F", "1a", 0.3179, 0.8217, 0.168], ["F", "1a", 0.3551, 0.7748, 0.5921], ["F", "1a", 0.6671, 0.3003, 0.8419], ["F", "1a", 0.6976, 0.7981, 0.3767], ["F", "1a", 0.7659, 0.3118, 0.1206]], "relaxed_in": "r²SCAN+U (U = 1 eV on V)", "starting_structure": "a calculated one from the Materials Project"}, "values": {"sites": {"V1": {"Vzz_1e21_V_per_m2": -5.39, "asymmetry": 0.89, "Vzz_axis": "at 35° to its shortest bond (to O)", "isotope": "51V", "quadrupole_coupling_size_MHz": 6.78, "highest_NQR_line_MHz": 1.33}, "V2": {"Vzz_1e21_V_per_m2": 4.43, "asymmetry": 0.06, "Vzz_axis": "towards a neighbouring O", "isotope": "51V", "quadrupole_coupling_size_MHz": 5.58, "highest_NQR_line_MHz": 1.19}, "V3": {"Vzz_1e21_V_per_m2": -2.22, "asymmetry": 0.31, "Vzz_axis": "at 83° to its shortest bond (to O)", "isotope": "51V", "quadrupole_coupling_size_MHz": 2.79, "highest_NQR_line_MHz": 0.592}, "V4": {"Vzz_1e21_V_per_m2": 4.3, "asymmetry": 0.34, "Vzz_axis": "towards a neighbouring O", "isotope": "51V", "quadrupole_coupling_size_MHz": 5.41, "highest_NQR_line_MHz": 1.15}, "O1": {"Vzz_1e21_V_per_m2": -1.06, "asymmetry": 0.97, "isotope": "17O", "quadrupole_coupling_size_MHz": 0.657, "highest_NQR_line_MHz": 0.175}, "O2": {"Vzz_1e21_V_per_m2": -4.27, "asymmetry": 0.27, "isotope": "17O", "quadrupole_coupling_size_MHz": 2.64, "highest_NQR_line_MHz": 0.781}, "O3": {"Vzz_1e21_V_per_m2": 0.82, "asymmetry": 0.87, "isotope": "17O", "quadrupole_coupling_size_MHz": 0.505, "highest_NQR_line_MHz": 0.136}, "O4": {"Vzz_1e21_V_per_m2": -3.61, "asymmetry": 0.35, "isotope": "17O", "quadrupole_coupling_size_MHz": 2.23, "highest_NQR_line_MHz": 0.655}, "O5": {"Vzz_1e21_V_per_m2": -1.48, "asymmetry": 0.78, "isotope": "17O", "quadrupole_coupling_size_MHz": 0.916, "highest_NQR_line_MHz": 0.251}, "F1": {"Vzz_1e21_V_per_m2": 11.1, "asymmetry": 0.25}, "F2": {"Vzz_1e21_V_per_m2": 12.3, "asymmetry": 0.17}, "F3": {"Vzz_1e21_V_per_m2": 11.6, "asymmetry": 0.17}, "F4": {"Vzz_1e21_V_per_m2": 10.9, "asymmetry": 0.01}, "F5": {"Vzz_1e21_V_per_m2": 11.7, "asymmetry": 0.03}, "F6": {"Vzz_1e21_V_per_m2": 13.3, "asymmetry": 0.07}, "F7": {"Vzz_1e21_V_per_m2": 11.5, "asymmetry": 0.35}}}, "ground_state": {"method": "r²SCAN+U", "program": "dft", "energy_above_hull_meV_per_atom": 5, "magnetic_order": "antiferromagnetic"}, "notes_on_the_results": {"notes": ["By Löwdin's projections, V1's d orbitals hold 3.07 electrons, and dxy + dx²−y² − (dxz + dyz)/2 − dz² is −0.23, with z along the axis of Vzz; V2's d orbitals hold 3.08 electrons, and dxy + dx²−y² − (dxz + dyz)/2 − dz² is +0.38, with z along the axis of Vzz; V4's d orbitals hold 3.11 electrons, and dxy + dx²−y² − (dxz + dyz)/2 − dz² is +0.35, with z along the axis of Vzz. These counts move charge from anions to cations, so they compare only between sites with like neighbours, and to about 0.03 electron. A positive imbalance makes Vzz more positive, but uneven p orbitals, which aren't counted, often outweigh it.", "Where the asymmetry is near 1, Vzz's sign and axis say little.", "The remaining notes are on the crystal's structure and ground state.", "The electrons with a U may settle in several states, and this is the lowest that a search found in this cell."]}, "run_times": {"this_property": ["r²SCAN+U single point with electric field gradients (32 atoms, 128 k-points, spin-polarised): 98 s on 16 vCPUs (AMD EPYC).", "r²SCAN+U single point (32 atoms, 128 k-points, spin-polarised): 1.9 min on 16 vCPUs (AMD EPYC).", "Together these used 57 vCPU-minutes."]}}